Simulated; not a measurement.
{"formula": "Co2NiRh", "space_group": "I-4m2", "property": "electric field gradients and quadrupole couplings", "method": {"name": "r²SCAN", "program": "our DFT code", "known_error": "In our tests on 74 crystals, none a known magnet or with a U, 83 quadrupole couplings lay typically 10% from the measured ones, but small ones can be far off, and in four salts with nearly degenerate d orbitals Fe's Mössbauer splittings were mostly 1.6 to 3 times too large."}, "notes": ["The gradients are for atoms at rest. Vzz is the tensor's principal value of largest size. A coupling is the size of eQVzz/h, for the isotope's tabulated quadrupole moment Q (Stone, IAEA, INDC(NDS)-0833, 2021). A site's number counts its element's sites in the structure's order.", "The gradient at Ni is less sure than the known error says. In our repeats of gradients over 0.3 × 10²¹ V/m² that passed our other checks, our DFT code's and VASP's sizes differed by over a quarter at 17 of 48 sites of Ni and 12 of 44 of Ir, against 4% of all others.", "The gradients are those of the magnetic state, whose order, uneven filling of the orbitals or slight distortion can give a site a gradient or an asymmetry that the structure's symmetry forbids. Where it makes a site's atoms differ, the largest is given. An NQR line leaves out the hyperfine field of that order, which would split it.", "The remaining notes are on the crystal's structure and ground state.", "r²SCAN puts the magnetic metals Cr, Fe and Co too low in energy beside many of their compounds, so one that has been made can seem unstable, most of all where that element is among its competing phases.", "r²SCAN can give a metal moments that are too large, or that the real one lacks, and can choose the wrong order."], "caution": "Some of these results are doubtful; see the notes after them.", "values": {"sites": {"Co1": {"Vzz_1e21_V_per_m2": 1.41, "asymmetry": 0.0, "Vzz_axis": "along c", "isotope": "59Co", "quadrupole_coupling_size_MHz": 14.3, "highest_NQR_line_MHz": 3.07}, "Co2": {"Vzz_1e21_V_per_m2": 0.64, "asymmetry": 0.0, "Vzz_axis": "along c", "isotope": "59Co", "quadrupole_coupling_size_MHz": 6.49, "highest_NQR_line_MHz": 1.39}, "Ni": {"Vzz_1e21_V_per_m2": -0.05, "asymmetry": 0.0, "isotope": "61Ni", "quadrupole_coupling_size_MHz": 0.192, "highest_NQR_line_MHz": 0.096}, "Rh": {"Vzz_1e21_V_per_m2": 0.06, "asymmetry": 0.0}}}, "structure": {"cell": {"a": 3.636, "c": 7.081}, "sites": [["Co", "2a", 0, 0, 0], ["Co", "2c", 0, 0.5, 0.25], ["Ni", "2b", 0, 0, 0.5], ["Rh", "2d", 0, 0.5, 0.75]], "relaxed_in": "r²SCAN", "starting_structure": "a calculated one from the Alexandria database"}, "ground_state": {"method": "r²SCAN", "program": "our DFT code", "energy_above_hull_meV_per_atom": 17, "magnetic_order": "ferromagnetic"}, "notes_on_the_results": {"notes": ["By Löwdin's projections, Co1's d orbitals hold 7.66 electrons, and dxy + dx²−y² − (dxz + dyz)/2 − dz² is +0.09, with z along the axis of Vzz; Co2's d orbitals hold 7.66 electrons, and dxy + dx²−y² − (dxz + dyz)/2 − dz² is −0.07, with z along the axis of Vzz. These counts move charge from anions to cations, so they compare only between sites with like neighbours, and to about 0.03 electron. A positive imbalance makes Vzz more positive, but uneven p orbitals, which aren't counted, often outweigh it.", "At Ni and Rh, a coarser mesh of k-points may change the gradient by up to a quarter, or by 0.04 × 10²¹ V/m² where it is small.", "The remaining notes are on the crystal's structure and ground state.", "The ground state leaves out spin–orbit coupling, which is strong on Rh, and can change or remove the moments, and with them the order and any gap."]}, "run_times": {"this_property": ["Our DFT code, r²SCAN single point with electric field gradients, 2 runs (4 atoms, spin-polarised): 65 s (8,192 k-points) and 2.6 min (21,296 k-points) on 16 vCPUs (AMD EPYC).", "Our DFT code, r²SCAN single point (4 atoms, 4,500 k-points, spin-polarised): 2.5 min on 4 vCPUs (AMD EPYC).", "Together these used 69 vCPU-minutes."]}}